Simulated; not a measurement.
{"formula": "Hf2AgAu3", "space_group": "P4mm", "property": "a calculation that gave no result", "of": {"calculation": "magnetocrystalline anisotropy", "settings": {"functional": "r2SCAN", "self-consistent": false}}, "method": {"name": "magnetocrystalline anisotropy, for the crystal as relaxed in r²SCAN", "program": "dft"}, "caution": "The crystal's structure or ground state is in some doubt; see the notes after the results.", "structure": {"cell": {"a": 3.545, "c": 8.769}, "sites": [["Hf", "1a", 0, 0, 0], ["Hf", "1b", 0.5, 0.5, 0.4937], ["Ag", "1a", 0, 0, 0.6693], ["Au", "1a", 0, 0, 0.3336], ["Au", "1b", 0.5, 0.5, 0.1642], ["Au", "1b", 0.5, 0.5, 0.8272]], "relaxed_in": "r²SCAN", "starting_structure": "a calculated one from the Open Quantum Materials Database"}, "ground_state": {"method": "r²SCAN", "program": "dft", "energy_above_hull_meV_per_atom": 42, "magnetic_order": "antiferromagnetic", "kind_of_order_is_decided_in_this_method": false}, "notes_on_the_results": {"notes": ["The anisotropy is not settled, since the spins' response to spin–orbit coupling could not be solved.", "The remaining notes are on the crystal's structure and ground state.", "The magnetic order is undecided, since the lowest states are too close to rank with confidence. DFT often gives a metal weak moments that the real one lacks, so this one's may not be real."]}, "run_times": {"this_calculation": ["r²SCAN single point with force-theorem magnetic anisotropy, stopped by an error (12 atoms, 363 k-points, spin-polarised): 96 s on 16 vCPUs (AMD EPYC)."]}}